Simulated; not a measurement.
{"subject": "Diffusion of W along the coincidence interface of Ru(0001) with TiN(001)", "series": ["Solutes and the host's own atoms diffusing along the coincidence interface of Ru(0001) with TiN(001), in which the moving element changes", "Diffusion of W along interfaces of Ru (hcp), in which the liner or cap changes"], "method": "Plane-wave PAW r²SCAN, at a cutoff of 510 eV, with no spin–orbit coupling, zero-point energy, tunnelling or entropy. The periodic cell has 184 sites and one defect, 9.8 Å from its images. Its size is fixed, as are the atoms at its second interface, 12.9 Å away through the Ru and 8.6 Å on the other side. The perfect crystal's cell has 96 sites, and meshes that are about as dense. A learned potential proposed the defect's forms and the hops between them, some of several atoms at once, from 4.5 Å into the Ru, where heights are negative, to 1.0 Å beyond the interface. The guest wasn't tried on the sites of the TiN or inside that, where it may lie lower. An optimiser of ours then relaxed on r²SCAN's forces the forms that might be lowest, and the forms and saddles of the lowest routes, aiming at 0.03 eV/Å, on 4 k-points and with a Gaussian smearing of 0.25 eV. Those runs had no spin. It passed by those of the host's hops that the potential, corrected by the case's DFT results, put about 0.3 eV or more under their route's top. For some lesser hop it found only a path that stays under the route's top, and no saddle. Hops in which atoms pass from site to site in a ring round the cell were left out. Each relaxed hop was traced from end to end, in steps that move no atom by more than about 1 Å, so a short one may have no points but its ends and its top. No frequencies were calculated. Each energy is a single point on 26 k-points, with a search for lower electronic states, extrapolated from a smearing of 0.15 eV. There the program solves a few k-points and interpolates to the rest, and the search's trials take a coarser mesh. The other methods are such single points on r²SCAN's deciding structures, on 26 k-points, scaled to their own volume of Ru: PBEsol (480 eV, lengths × 0.9954) and RPBE (480 eV, lengths × 1.0116). Lengths, charges and moments are r²SCAN's. A route is a chain of hops that carries W on without end, at least partly along the named direction, and its migration barrier is its highest point over that defect's lowest form. A guest and its vacancy or extra atom travel together, within about half the cell's width, so routes on which they part are left out. Each activation energy counts from the lowest state in its own cell, so where the interface binds the mover it can have a higher one than the crystal and still carry more. An activation energy adds the cost of forming that defect from the lowest state of W in the same cell, with the host's atoms taken from or given to the perfect crystal.", "known_errors": "In random cases without a gap, a second search, twice as hard and on another potential, changed the easiest direction's value by 0.03 eV on average (2% of the mean value), and by over 0.1 eV in 4 of 32, and the other direction's by 0.02 eV on average (1% of the mean value), and by over 0.1 eV in 3 of 32. In tests, mostly of metals' grain boundaries, a new search in a cell of about twice the area changed the easiest direction's value by 0.15 eV on average (8% of the mean value), and by over 0.1 eV in 7 of 12, and the other direction's by 0.13 eV on average (6% of the mean value), and by over 0.1 eV in 3 of 11. One ordered boundary or interface at 0 K isn't a real one, which is more disordered and has many routes.", "lab_check": "This sort missed its lab check, of activation energies along wires' interfaces. Differences between liners or caps were off by 0.39 eV, or 128% of their measured size. Real liners and caps are often amorphous, and ours are crystals.", "clean_interface": {"method": "r²SCAN", "surface_cells_of_wire_and_partner": [16, 11], "angle_between_their_shortest_lattice_vectors_deg": 4.3, "wire_strain_percent": 0, "partner_principal_strains_percent": [3.1, -0.2], "wire_thickness_A": 12.9, "partner_thickness_A": 8.6, "wire_atoms_in_a_full_layer": 16, "wire_atoms_added_at_the_interface": 0, "wires_outer_layers": [{"atoms": 16, "spacing_from_the_partners_first_layer_A": 2.24}], "pairs_across_the_interface": {"Ru-N": {"shortest_A": 2.16, "within_2.6_A": {"pairs_per_nm2": 9.9, "mean_A": 2.26}}, "Ru-Ti": {"shortest_A": 2.44, "within_3.67_A": {"pairs_per_nm2": 48.4, "mean_A": 3.01}}}, "work_of_separation_J_m2": 2.11, "work_of_parting_one_layer_within_the_wire_J_m2": 4.99, "found_by": "learned potentials' searches over translations and the number of the wire's atoms, with the lowest forms relaxed in r²SCAN. The orientation and termination were chosen, and the interface was kept sharp."}, "in_the_perfect_crystal": [{"defect": "W on a site", "searched": {"PET-MAD": {"starts": 5, "forms": 1}, "r²SCAN": {"forms": 1}}, "forms": [{"form": "A", "W": {"neighbours_A": {"Ru": [2.65, 2.65, 2.65, 2.65, 2.65, 2.65, 2.72, 2.72, 2.72, 2.72, 2.72, 2.72]}, "next_atom_beyond_those_A": 3.78, "Voronoi_volume_A3": 13.7, "from_the_nearest_Ru_site_A": 0.0, "Bader_charge_e": 0.91}, "over_the_lowest_form_eV": {"r²SCAN": 0.0}}], "lowest_form_over_the_lowest_state_of_W_here_eV": {"r²SCAN": 0.0, "PBEsol": 0.0, "RPBE": 0.0}}, {"defect": "W in place of Ru, with one Ru vacancy", "searched": {"PET-MAD": {"starts": 40, "forms": 15, "paths": 51}, "r²SCAN": {"forms": 11, "paths": 4, "further_tops_looked_at": 9}}, "forms": [{"form": "A", "W": {"neighbours_A": {"Ru": [2.65, 2.65, 2.65, 2.65, 2.65, 2.65, 2.72, 2.72, 2.72, 2.72, 2.73, 2.74]}, "next_atom_beyond_those_A": 3.77, "Voronoi_volume_A3": 13.7, "from_the_nearest_Ru_site_A": 0.0, "Bader_charge_e": 0.93}, "emptiest_Ru_site_before_it_was_emptied": {"neighbours_A": {"Ru": [2.64, 2.64, 2.64, 2.64, 2.64, 2.64, 2.7, 2.7, 2.7, 2.7, 2.7, 2.7]}, "next_atom_beyond_those_A": 3.78, "Voronoi_volume_A3": 13.5}, "nearest_atom_to_that_site_now_A": 2.61, "W_to_that_A": 5.41, "over_the_lowest_form_eV": {"r²SCAN": 0.0}}, {"form": "B", "W": {"neighbours_A": {"Ru": [2.63, 2.63, 2.64, 2.64, 2.68, 2.68, 2.68, 2.72, 2.72, 2.77, 2.77]}, "next_atom_beyond_those_A": 3.72, "Voronoi_volume_A3": 14.9, "from_the_nearest_Ru_site_A": 0.08, "Bader_charge_e": 0.89}, "emptiest_Ru_site_before_it_was_emptied": {"neighbours_A": {"Ru": [2.64, 2.64, 2.64, 2.64, 2.64, 2.64, 2.7, 2.7, 2.7, 2.7, 2.7, 2.7]}, "next_atom_beyond_those_A": 3.78, "Voronoi_volume_A3": 13.5}, "nearest_atom_to_that_site_now_A": 2.57, "W_to_that_A": 2.57, "over_the_lowest_form_eV": {"r²SCAN": 0.04}}, {"form": "C", "W": {"neighbours_A": {"Ru": [2.65, 2.65, 2.65, 2.65, 2.65, 2.66, 2.71, 2.72, 2.72, 2.72, 2.72, 2.76]}, "next_atom_beyond_those_A": 3.77, "Voronoi_volume_A3": 13.7, "from_the_nearest_Ru_site_A": 0.0, "Bader_charge_e": 0.91}, "emptiest_Ru_site_before_it_was_emptied": {"neighbours_A": {"Ru": [2.64, 2.64, 2.64, 2.64, 2.64, 2.64, 2.7, 2.7, 2.7, 2.7, 2.7, 2.7]}, "next_atom_beyond_those_A": 3.78, "Voronoi_volume_A3": 13.5}, "nearest_atom_to_that_site_now_A": 2.6, "W_to_that_A": 4.65, "over_the_lowest_form_eV": {"r²SCAN": 0.07}}, {"form": "D", "W": {"neighbours_A": {"Ru": [2.65, 2.65, 2.65, 2.65, 2.66, 2.66, 2.72, 2.72, 2.72, 2.72, 2.73, 2.73]}, "next_atom_beyond_those_A": 3.78, "Voronoi_volume_A3": 13.7, "from_the_nearest_Ru_site_A": 0.0, "Bader_charge_e": 0.91}, "emptiest_Ru_site_before_it_was_emptied": {"neighbours_A": {"Ru": [2.64, 2.64, 2.64, 2.64, 2.64, 2.64, 2.7, 2.7, 2.7, 2.7, 2.7, 2.7]}, "next_atom_beyond_those_A": 3.78, "Voronoi_volume_A3": 13.5}, "nearest_atom_to_that_site_now_A": 2.61, "W_to_that_A": 6.02, "over_the_lowest_form_eV": {"r²SCAN": 0.08}}], "lowest_form_over_the_lowest_state_of_W_here_eV": {"r²SCAN": 2.81, "PBEsol": 3.04, "RPBE": 2.65}, "main_hops": [{"hop": 1, "between_forms": ["B", "B"], "atoms_that_move_A": [["W", 2.49]], "W_at_the_top": {"neighbours_A": {"Ru": [2.45, 2.45, 2.45, 2.46]}, "next_atom_beyond_those_A": 2.98, "Voronoi_volume_A3": 17.3, "Bader_charge_e": 0.87}, "top_over_its_two_ends_eV": {"r²SCAN": [1.81, 1.81]}, "top_over_the_lowest_form_eV": {"r²SCAN": 1.85}}, {"hop": 2, "between_forms": ["C", "B"], "atoms_that_move_A": [["Ru", 2.67]], "Ru_at_the_top": {"neighbours_A": {"Ru": [2.4, 2.44, 2.44, 2.54, 2.79, 2.8, 2.83, 2.84]}, "next_atom_beyond_those_A": 3.45, "Voronoi_volume_A3": 16.7, "Bader_charge_e": 0.08}, "top_over_its_two_ends_eV": {"r²SCAN": [2.29, 2.33]}, "top_over_the_lowest_form_eV": {"r²SCAN": 2.37}}, {"hop": 3, "between_forms": ["D", "A"], "atoms_that_move_A": [["Ru", 2.57]], "Ru_at_the_top": {"neighbours_A": {"Ru": [2.45, 2.45, 2.45, 2.45]}, "next_atom_beyond_those_A": 2.94, "Voronoi_volume_A3": 17.2, "Bader_charge_e": 0.08}, "top_over_its_two_ends_eV": {"r²SCAN": [2.3, 2.38]}, "top_over_the_lowest_form_eV": {"r²SCAN": 2.38}}, {"hop": 4, "between_forms": ["D", "C"], "atoms_that_move_A": [["Ru", 2.69]], "Ru_at_the_top": {"neighbours_A": {"Ru": [2.39, 2.44, 2.44, 2.55, 2.8, 2.81, 2.81, 2.82]}, "next_atom_beyond_those_A": 3.47, "Voronoi_volume_A3": 16.7, "Bader_charge_e": 0.09}, "top_over_its_two_ends_eV": {"r²SCAN": [2.38, 2.38]}, "top_over_the_lowest_form_eV": {"r²SCAN": 2.46}}], "lowest_route_in_any_direction": {"hops_in_a_repeat": 14, "repeat_A": 4.26, "highest_hop": 4, "migration_barrier_eV": {"r²SCAN": 2.46, "PBEsol": 2.52, "RPBE": 2.26}}}, {"defect": "W as an interstitial, or on a site beside an interstitial Ru atom", "not_calculated": "The learned potential put this defect's forms, and any routes that it found, over 1 eV above another's."}], "at_the_interface": [{"defect": "W on a site", "searched": {"PET-MAD": {"starts": 48, "forms": 32}, "r²SCAN": {"forms": 9}}, "forms": [{"form": "A", "W": {"height_A": -3.12, "neighbours_A": {"Ru": [2.65, 2.69, 2.7, 2.7, 2.7, 2.71, 2.71, 2.71, 2.71, 2.72, 2.72, 2.76]}, "next_atom_beyond_those_A": 3.76, "Voronoi_volume_A3": 14.0, "from_the_nearest_Ru_site_A": 0.01, "Bader_charge_e": 0.92}, "over_the_lowest_form_eV": {"r²SCAN": 0.0}}, {"form": "B", "W": {"height_A": -3.16, "neighbours_A": {"Ru": [2.62, 2.67, 2.69, 2.7, 2.7, 2.7, 2.7, 2.72, 2.72, 2.73, 2.76, 2.78]}, "next_atom_beyond_those_A": 3.68, "Voronoi_volume_A3": 14.0, "from_the_nearest_Ru_site_A": 0.03, "Bader_charge_e": 0.92}, "over_the_lowest_form_eV": {"r²SCAN": 0.02}}, {"form": "C", "W": {"height_A": -3.16, "neighbours_A": {"Ru": [2.61, 2.65, 2.67, 2.7, 2.7, 2.7, 2.71, 2.72, 2.72, 2.72, 2.73, 2.75]}, "next_atom_beyond_those_A": 3.66, "Voronoi_volume_A3": 13.9, "from_the_nearest_Ru_site_A": 0.02, "Bader_charge_e": 0.93}, "over_the_lowest_form_eV": {"r²SCAN": 0.06}}], "lowest_form_over_the_lowest_state_of_W_here_eV": {"r²SCAN": 0.0, "PBEsol": 0.0, "RPBE": 0.0}}, {"defect": "W in place of Ru, with one Ru vacancy", "searched": {"PET-MAD": {"starts": 320, "forms": 347, "paths": 608}, "r²SCAN": {"forms": 62, "paths": 35, "further_tops_looked_at": 16}}, "forms": [{"form": "A", "W": {"height_A": -3.19, "neighbours_A": {"Ru": [2.51, 2.65, 2.66, 2.67, 2.69, 2.7, 2.72, 2.72, 2.73, 2.74, 2.77, 2.77]}, "next_atom_beyond_those_A": 3.67, "Voronoi_volume_A3": 13.8, "from_the_nearest_Ru_site_A": 0.06, "Bader_charge_e": 0.93}, "emptiest_Ru_site_before_it_was_emptied": {"height_A": -1.39, "neighbours_A": {"Ti": [2.44], "Ru": [2.49, 2.53, 2.53, 2.59, 2.63, 2.64, 2.67, 2.72, 2.72]}, "next_atom_beyond_those_A": 3.18, "Voronoi_volume_A3": 13.2}, "nearest_atom_to_that_site_now_A": 2.34, "W_to_that_A": 3.64, "over_the_lowest_form_eV": {"r²SCAN": 0.0}}, {"form": "B", "W": {"height_A": -3.14, "neighbours_A": {"Ru": [2.62, 2.68, 2.68, 2.68, 2.69, 2.7, 2.7, 2.73, 2.73, 2.73, 2.74, 2.75]}, "next_atom_beyond_those_A": 3.66, "Voronoi_volume_A3": 14.0, "from_the_nearest_Ru_site_A": 0.07, "Bader_charge_e": 0.91}, "emptiest_Ru_site_before_it_was_emptied": {"height_A": -1.39, "neighbours_A": {"Ti": [2.45], "Ru": [2.51, 2.51, 2.52, 2.62, 2.63, 2.64, 2.67, 2.69, 2.71]}, "next_atom_beyond_those_A": 3.15, "Voronoi_volume_A3": 13.2}, "nearest_atom_to_that_site_now_A": 2.33, "W_to_that_A": 3.57, "over_the_lowest_form_eV": {"r²SCAN": 0.07}}, {"form": "C", "W": {"height_A": -3.14, "neighbours_A": {"Ru": [2.64, 2.66, 2.69, 2.69, 2.7, 2.71, 2.71, 2.71, 2.71, 2.73, 2.73, 2.75]}, "next_atom_beyond_those_A": 3.67, "Voronoi_volume_A3": 13.9, "from_the_nearest_Ru_site_A": 0.07, "Bader_charge_e": 0.91}, "emptiest_Ru_site_before_it_was_emptied": {"height_A": -1.39, "neighbours_A": {"Ti": [2.44], "Ru": [2.49, 2.53, 2.53, 2.59, 2.63, 2.64, 2.67, 2.72, 2.72]}, "next_atom_beyond_those_A": 3.18, "Voronoi_volume_A3": 13.2}, "nearest_atom_to_that_site_now_A": 2.33, "W_to_that_A": 3.53, "over_the_lowest_form_eV": {"r²SCAN": 0.1}}, {"form": "D", "W": {"height_A": -3.19, "neighbours_A": {"Ru": [2.54, 2.63, 2.64, 2.67, 2.67, 2.69, 2.7, 2.74, 2.76, 2.79, 2.79]}, "next_atom_beyond_those_A": 3.71, "Voronoi_volume_A3": 15.0, "from_the_nearest_Ru_site_A": 0.03, "Bader_charge_e": 0.91}, "emptiest_Ru_site_before_it_was_emptied": {"height_A": -3.3, "neighbours_A": {"Ru": [2.49, 2.58, 2.59, 2.66, 2.66, 2.67, 2.71, 2.73, 2.73, 2.74, 2.77, 2.8]}, "next_atom_beyond_those_A": 3.67, "Voronoi_volume_A3": 13.5}, "nearest_atom_to_that_site_now_A": 2.13, "W_to_that_A": 2.63, "over_the_lowest_form_eV": {"r²SCAN": 1.63}}, {"form": "E", "W": {"height_A": -3.2, "neighbours_A": {"Ru": [2.55, 2.58, 2.63, 2.66, 2.67, 2.68, 2.68, 2.75, 2.79, 2.8, 2.81]}, "next_atom_beyond_those_A": 3.7, "Voronoi_volume_A3": 14.9, "from_the_nearest_Ru_site_A": 0.05, "Bader_charge_e": 0.92}, "emptiest_Ru_site_before_it_was_emptied": {"height_A": -3.3, "neighbours_A": {"Ru": [2.49, 2.58, 2.59, 2.66, 2.66, 2.67, 2.71, 2.73, 2.73, 2.74, 2.77, 2.8]}, "next_atom_beyond_those_A": 3.67, "Voronoi_volume_A3": 13.5}, "nearest_atom_to_that_site_now_A": 2.12, "W_to_that_A": 2.62, "over_the_lowest_form_eV": {"r²SCAN": 1.66}}, {"form": "F", "W": {"height_A": -3.21, "neighbours_A": {"Ru": [2.54, 2.6, 2.61, 2.65, 2.67, 2.69, 2.7, 2.76, 2.77, 2.79, 2.81]}, "next_atom_beyond_those_A": 3.68, "Voronoi_volume_A3": 14.9, "from_the_nearest_Ru_site_A": 0.07, "Bader_charge_e": 0.91}, "emptiest_Ru_site_before_it_was_emptied": {"height_A": -3.24, "neighbours_A": {"Ru": [2.5, 2.61, 2.63, 2.67, 2.67, 2.7, 2.7, 2.71, 2.73, 2.73, 2.76, 2.76]}, "next_atom_beyond_those_A": 3.68, "Voronoi_volume_A3": 13.6}, "nearest_atom_to_that_site_now_A": 2.05, "W_to_that_A": 2.62, "over_the_lowest_form_eV": {"r²SCAN": 1.77}}, {"form": "G", "W": {"height_A": -3.23, "neighbours_A": {"Ru": [2.53, 2.61, 2.63, 2.63, 2.65, 2.74, 2.75, 2.77, 2.82, 2.82, 2.84]}, "next_atom_beyond_those_A": 3.37, "Voronoi_volume_A3": 15.1, "from_the_nearest_Ru_site_A": 0.18, "Bader_charge_e": 0.91}, "emptiest_Ru_site_before_it_was_emptied": {"height_A": -3.19, "neighbours_A": {"Ru": [2.56, 2.62, 2.66, 2.67, 2.67, 2.67, 2.68, 2.69, 2.69, 2.71, 2.75, 2.75]}, "next_atom_beyond_those_A": 3.78, "Voronoi_volume_A3": 13.5}, "nearest_atom_to_that_site_now_A": 2.18, "W_to_that_A": 2.51, "over_the_lowest_form_eV": {"r²SCAN": 1.97}}], "lowest_form_over_the_lowest_state_of_W_here_eV": {"r²SCAN": 0.53, "PBEsol": 0.58, "RPBE": 0.49}, "main_hops": [{"hop": 1, "between_forms": ["one that isn't listed", "one that isn't listed"], "atoms_that_move_A": [["Ru", 2.84]], "Ru_at_the_top": {"height_A": -1.9, "neighbours_A": {"Ru": [2.47, 2.54, 2.6, 2.73, 2.88, 2.96], "W": [2.5]}, "next_atom_beyond_those_A": 3.12, "Voronoi_volume_A3": 17.6, "Bader_charge_e": -0.1, "moment_muB": 0.54}, "top_over_the_lowest_form_eV": {"r²SCAN": 3.3}}, {"hop": 2, "between_forms": ["one that isn't listed", "one that isn't listed"], "atoms_that_move_A": [["Ru", 2.68]], "Ru_at_the_top": {"height_A": -1.25, "neighbours_A": {"Ru": [2.41, 2.43, 2.5, 2.75, 2.77], "Ti": [2.44], "N": [2.93]}, "next_atom_beyond_those_A": 3.02, "Voronoi_volume_A3": 16.5, "Bader_charge_e": -0.21}, "top_over_the_lowest_form_eV": {"r²SCAN": 3.32}}, {"hop": 3, "between_forms": ["D", "G"], "atoms_that_move_A": [["W", 2.48]], "W_at_the_top": {"height_A": -3.1, "neighbours_A": {"Ru": [2.41, 2.47, 2.52, 2.56, 2.6]}, "next_atom_beyond_those_A": 2.9, "Voronoi_volume_A3": 16.4, "Bader_charge_e": 0.9}, "top_over_its_two_ends_eV": {"r²SCAN": [1.73, 1.38]}, "top_over_the_lowest_form_eV": {"r²SCAN": 3.36}}, {"hop": 4, "between_forms": ["E", "F"], "atoms_that_move_A": [["Ru", 2.63]], "Ru_at_the_top": {"height_A": -3.27, "neighbours_A": {"Ru": [2.42, 2.5, 2.55, 2.58, 2.61, 2.92, 2.97], "W": [2.42]}, "next_atom_beyond_those_A": 3.4, "Voronoi_volume_A3": 16.4, "Bader_charge_e": -0.08}, "top_over_its_two_ends_eV": {"r²SCAN": [1.76, 1.66]}, "top_over_the_lowest_form_eV": {"r²SCAN": 3.43}}], "lowest_route_along_[2-1-10]": {"hops_in_a_repeat": 37, "repeat_A": {"[2-1-10]": 2.7, "[01-10]": 9.37}, "highest_hop": 4, "migration_barrier_eV": {"r²SCAN": 3.43, "PBEsol": 3.69, "RPBE": 3.23}}, "lowest_route_along_[01-10]": {"hops_in_a_repeat": 37, "repeat_A": {"[2-1-10]": 2.7, "[01-10]": 9.37}, "highest_hop": 4, "migration_barrier_eV": {"r²SCAN": 3.43, "PBEsol": 3.69, "RPBE": 3.23}}}, {"defect": "W as an interstitial, or on a site beside an interstitial Ru atom", "not_calculated": "The learned potential put this defect's forms, and any routes that it found, over 1 eV above another's."}], "result": {"in the perfect crystal": {"carried_in_r²SCAN_by": "W in place of Ru, with one Ru vacancy", "activation_energy_eV": {"r²SCAN": 5.27, "PBEsol": 5.56, "RPBE": 4.9}}, "along [2-1-10]": {"carried_in_r²SCAN_by": "W in place of Ru, with one Ru vacancy", "activation_energy_eV": {"r²SCAN": 3.95, "PBEsol": 4.27, "RPBE": 3.72}}, "along [01-10]": {"carried_in_r²SCAN_by": "W in place of Ru, with one Ru vacancy", "activation_energy_eV": {"r²SCAN": 3.95, "PBEsol": 4.27, "RPBE": 3.72}}, "segregation_energy_eV_negative_if_bound": {"r²SCAN": -0.38, "PBEsol": -0.38, "RPBE": -0.36}, "easiest_top_over_the_lowest_state_in_the_perfect_crystal_eV": {"r²SCAN": 3.57, "PBEsol": 3.89, "RPBE": 3.36}, "easiest_direction_less_the_perfect_crystal_eV": {"r²SCAN": -1.32, "PBEsol": -1.29, "RPBE": -1.19}, "agreement": "The methods agree on the sign. In r²SCAN, PBEsol and RPBE the activation energy is lower along the interface. They span 0.13 eV, or 10% of the largest.", "with_the_segregation_energy_counted": {"about": "That difference plus the segregation energy is the change in the activation energy of the flux of W, while it's dilute and in equilibrium with the perfect crystal. A strongly bound one soon fills its sites, and then gains less.", "easiest_direction_less_the_perfect_crystal_eV": {"r²SCAN": -1.7, "PBEsol": -1.67, "RPBE": -1.54}, "agreement": "The methods agree on the sign. In r²SCAN, PBEsol and RPBE that flux has a lower activation energy along the interface. They span 0.16 eV, or 9% of the largest."}, "log10_rates": {"about": "The common logarithm of (kT/h) exp(−E/kT), per second, with that activation energy as E. The prefactor is assumed, and entropies and correlation are left out, so it may be off by a few powers of ten.", "at_100_C": {"easiest direction": {"r²SCAN": -40.5, "PBEsol": -44.8, "RPBE": -37.4, "spread": 7.4}, "perfect crystal": {"r²SCAN": -58.3, "PBEsol": -62.2, "RPBE": -53.3, "spread": 8.9}}, "at_400_C": {"easiest direction": {"r²SCAN": -16.4, "PBEsol": -18.8, "RPBE": -14.7, "spread": 4.1}, "perfect crystal": {"r²SCAN": -26.3, "PBEsol": -28.5, "RPBE": -23.5, "spread": 5.0}}}}, "structures": {"of": "W in place of Ru, with one Ru vacancy, at the interface, relaxed in r²SCAN", "cell_A": [[-2.7043, 9.368, 0.0], [-10.8172, 0.0, 0.0], [-0.429, -0.5017, 21.4518]], "interface_at_z_A": 10.73, "symbols": "Ti N Ti N Ti N Ti N Ti N Ti N Ti N Ti N Ti N Ti N Ti N Ru Ru Ru Ru Ru Ru Ru Ru Ru Ru Ru Ru Ru Ru Ru Ru Ti N Ti N Ti N Ti N Ti N Ti N Ti N Ti N Ti N Ti N Ti N Ti N Ti N Ti N Ti N Ti N Ti N Ti N Ti N Ti N Ti N Ti N Ti N Ti N Ti N Ti N Ti N Ti N Ti N Ti N Ti N Ti N Ti N Ru Ru Ru Ru Ru Ru Ru Ru Ru Ru Ru Ru Ru Ru Ru Ru Ru Ru Ru Ru Ru Ru Ru Ru Ru Ru Ru Ru Ru Ru Ru Ru Ru Ru Ru Ru Ru Ru Ru Ru Ru Ru Ru Ru Ru Ru Ru Ru Ru Ru Ru Ru Ru Ru Ru Ru Ru Ru Ru Ru Ru Ru Ru Ru Ru Ru Ru Ru Ru Ru Ru Ru Ru Ru Ru Ru Ru Ru W", "lowest_form_A": [[7.96, -3.87, 18.14], [10.02, -4.31, 18.15], [10.36, -2.06, 18.19], [1.72, -2.54, 18.2], [9.64, -6.42, 18.14], [11.72, -6.84, 18.18], [1.25, -4.62, 18.24], [3.47, -5.07, 18.18], [3.83, -2.99, 18.15], [5.86, -3.33, 18.13], [11.35, -8.9, 18.15], [2.63, -9.38, 18.21], [3.11, -7.28, 18.24], [5.17, -7.6, 18.15], [5.55, -5.48, 18.12], [7.59, -5.95, 18.1], [2.13, -0.48, 18.2], [4.16, -0.77, 18.13], [7.23, -8.03, 18.11], [9.32, -8.57, 18.14], [6.25, -1.27, 18.12], [8.32, -1.77, 18.13], [4.21, -9.48, 20.6], [2.86, -7.13, 20.67], [1.54, -4.8, 20.66], [0.24, -2.45, 20.57], [6.92, -9.58, 20.25], [5.55, -7.2, 20.24], [4.14, -4.85, 20.28], [2.8, -2.48, 20.44], [9.62, -9.33, 20.28], [8.22, -7.12, 20.42], [6.9, -4.86, 20.42], [5.57, -2.59, 20.28], [12.5, -9.46, 20.39], [11.12, -7.08, 20.3], [9.69, -4.71, 20.25], [8.29, -2.31, 20.24], [1.7, -2.61, 11.9], [3.76, -3.03, 11.82], [4.06, -0.8, 11.82], [6.28, -1.28, 11.72], [3.37, -5.13, 11.87], [5.46, -5.54, 11.78], [5.85, -3.42, 11.66], [8.0, -3.8, 11.79], [8.37, -1.73, 11.84], [10.41, -2.07, 11.85], [5.08, -7.63, 11.86], [7.19, -8.1, 11.79], [7.68, -6.02, 11.77], [9.72, -6.34, 11.84], [10.09, -4.22, 11.85], [1.33, -4.69, 11.89], [9.37, -8.58, 11.81], [11.41, -8.87, 11.87], [11.77, -6.76, 11.87], [3.06, -7.3, 11.87], [2.66, -9.36, 11.88], [2.04, -0.5, 11.89], [3.8, -2.99, 13.92], [5.87, -3.41, 13.82], [6.23, -1.3, 13.88], [8.33, -1.7, 13.93], [5.51, -5.5, 13.89], [7.59, -5.96, 13.88], [7.96, -3.85, 13.89], [10.05, -4.25, 13.95], [10.41, -2.1, 13.97], [1.69, -2.56, 13.97], [7.22, -8.08, 13.92], [9.31, -8.52, 13.9], [9.69, -6.38, 13.93], [11.78, -6.8, 13.97], [1.32, -4.68, 13.99], [3.42, -5.11, 13.96], [11.4, -8.91, 13.96], [2.67, -9.36, 13.97], [3.04, -7.26, 13.98], [5.13, -7.66, 13.94], [2.05, -0.46, 13.97], [4.16, -0.86, 13.91], [5.87, -3.37, 16.0], [7.95, -3.83, 16.02], [8.32, -1.73, 16.03], [10.42, -2.13, 16.08], [7.59, -5.96, 16.0], [9.68, -6.39, 16.04], [10.04, -4.26, 16.06], [1.33, -4.68, 16.11], [1.7, -2.57, 16.07], [3.78, -2.97, 16.05], [9.31, -8.55, 16.01], [11.4, -8.94, 16.06], [11.78, -6.78, 16.09], [3.04, -7.23, 16.1], [3.41, -5.12, 16.08], [5.5, -5.52, 16.02], [2.68, -9.35, 16.08], [2.06, -0.42, 16.08], [5.13, -7.64, 16.05], [7.22, -8.08, 16.03], [4.16, -0.81, 16.02], [6.24, -1.27, 16.02], [3.31, -8.18, 1.21], [1.94, -5.85, 1.2], [11.41, -3.5, 1.16], [10.06, -1.16, 1.06], [6.05, -8.2, 1.08], [4.7, -5.84, 1.13], [3.34, -3.49, 1.15], [1.97, -1.15, 1.2], [8.73, -8.19, 0.99], [7.37, -5.87, 1.04], [6.02, -3.53, 1.03], [4.68, -1.19, 1.0], [11.44, -8.19, 1.03], [10.08, -5.84, 1.05], [8.73, -3.47, 1.01], [7.37, -1.14, 0.96], [4.68, -8.95, 3.26], [3.32, -6.61, 3.27], [1.96, -4.27, 3.26], [0.59, -1.94, 3.26], [7.39, -8.97, 3.17], [6.03, -6.63, 3.21], [4.69, -4.28, 3.2], [3.33, -1.94, 3.26], [10.08, -8.97, 3.18], [8.73, -6.62, 3.19], [7.39, -4.28, 3.19], [6.04, -1.94, 3.16], [12.76, -8.98, 3.24], [11.4, -6.64, 3.22], [10.06, -4.29, 3.2], [8.72, -1.94, 3.2], [3.31, -8.18, 5.4], [1.96, -5.84, 5.38], [11.43, -3.48, 5.39], [10.08, -1.15, 5.4], [6.02, -8.19, 5.35], [4.66, -5.82, 5.38], [3.33, -3.5, 5.39], [1.95, -1.14, 5.39], [8.74, -8.18, 5.3], [7.38, -5.83, 5.32], [6.02, -3.5, 5.32], [4.69, -1.16, 5.33], [11.45, -8.19, 5.39], [10.1, -5.82, 5.37], [8.74, -3.49, 5.36], [7.39, -1.15, 5.33], [4.66, -8.91, 7.56], [3.32, -6.58, 7.55], [1.96, -4.26, 7.53], [0.61, -1.93, 7.58], [7.39, -8.95, 7.39], [6.0, -6.63, 7.42], [10.09, -8.95, 7.5], [8.77, -6.6, 7.4], [7.36, -4.22, 7.42], [6.07, -1.99, 7.39], [12.8, -8.98, 7.6], [11.44, -6.65, 7.54], [10.08, -4.28, 7.53], [8.71, -1.94, 7.56], [3.36, -7.99, 9.74], [2.02, -5.75, 9.59], [11.52, -3.49, 9.61], [10.09, -1.3, 9.73], [6.15, -8.18, 9.59], [4.79, -5.75, 9.7], [3.36, -3.43, 9.74], [1.96, -1.01, 9.78], [8.68, -8.11, 9.44], [7.38, -5.82, 9.34], [4.74, -4.26, 7.49], [4.74, -1.13, 9.44], [11.42, -8.33, 9.76], [10.07, -5.91, 9.76], [8.53, -3.55, 9.71], [7.24, -1.19, 9.62], [3.3, -1.92, 7.54]], "top_of_the_easiest_route_A": [[7.96, -3.87, 18.14], [10.02, -4.31, 18.15], [10.36, -2.06, 18.19], [1.72, -2.54, 18.2], [9.64, -6.42, 18.14], [11.72, -6.84, 18.18], [1.25, -4.62, 18.24], [3.47, -5.07, 18.18], [3.83, -2.99, 18.15], [5.86, -3.33, 18.13], [11.35, -8.9, 18.15], [2.63, -9.38, 18.21], [3.11, -7.28, 18.24], [5.17, -7.6, 18.15], [5.55, -5.48, 18.12], [7.59, -5.95, 18.1], [2.13, -0.48, 18.2], [4.16, -0.77, 18.13], [7.23, -8.03, 18.11], [9.32, -8.57, 18.14], [6.25, -1.27, 18.12], [8.32, -1.77, 18.13], [4.21, -9.48, 20.6], [2.86, -7.13, 20.67], [1.54, -4.8, 20.66], [0.24, -2.45, 20.57], [6.92, -9.58, 20.25], [5.55, -7.2, 20.24], [4.14, -4.85, 20.28], [2.8, -2.48, 20.44], [9.62, -9.33, 20.28], [8.22, -7.12, 20.42], [6.9, -4.86, 20.42], [5.57, -2.59, 20.28], [12.5, -9.46, 20.39], [11.12, -7.08, 20.3], [9.69, -4.71, 20.25], [8.29, -2.31, 20.24], [1.69, -2.6, 11.93], [3.79, -3.01, 11.9], [4.13, -0.8, 11.7], [6.3, -1.27, 11.8], [3.39, -5.13, 11.91], [5.48, -5.56, 11.84], [5.91, -3.36, 11.66], [8.01, -3.8, 11.83], [8.4, -1.71, 11.85], [10.43, -2.09, 11.89], [5.1, -7.65, 11.83], [7.24, -8.1, 11.78], [7.68, -6.01, 11.77], [9.72, -6.33, 11.86], [10.09, -4.21, 11.87], [1.34, -4.72, 11.86], [9.38, -8.57, 11.83], [11.43, -8.88, 11.89], [11.77, -6.79, 11.88], [3.05, -7.31, 11.88], [2.68, -9.38, 11.9], [2.07, -0.49, 11.91], [3.82, -2.97, 13.93], [5.89, -3.41, 13.9], [6.25, -1.29, 13.93], [8.35, -1.7, 13.94], [5.53, -5.52, 13.9], [7.6, -5.96, 13.89], [7.97, -3.84, 13.92], [10.06, -4.25, 13.96], [10.43, -2.1, 13.99], [1.71, -2.56, 13.99], [7.23, -8.09, 13.92], [9.32, -8.51, 13.92], [9.7, -6.37, 13.95], [11.78, -6.81, 13.98], [1.34, -4.68, 13.99], [3.43, -5.11, 13.99], [11.41, -8.92, 13.97], [2.69, -9.37, 13.98], [3.06, -7.27, 13.98], [5.15, -7.66, 13.94], [2.09, -0.45, 13.96], [4.18, -0.85, 13.91], [5.88, -3.37, 16.03], [7.96, -3.83, 16.04], [8.33, -1.73, 16.04], [10.43, -2.13, 16.1], [7.6, -5.96, 16.01], [9.68, -6.39, 16.05], [10.05, -4.26, 16.06], [1.34, -4.68, 16.11], [1.7, -2.57, 16.08], [3.79, -2.97, 16.06], [9.32, -8.54, 16.02], [11.41, -8.94, 16.07], [11.78, -6.78, 16.09], [3.05, -7.23, 16.11], [3.42, -5.12, 16.09], [5.51, -5.52, 16.03], [2.69, -9.35, 16.08], [2.07, -0.42, 16.08], [5.14, -7.64, 16.06], [7.23, -8.08, 16.03], [4.16, -0.81, 16.04], [6.24, -1.27, 16.03], [3.3, -8.18, 1.2], [1.93, -5.86, 1.2], [11.39, -3.5, 1.15], [10.06, -1.16, 1.05], [6.04, -8.19, 1.08], [4.69, -5.84, 1.12], [3.34, -3.49, 1.14], [1.96, -1.15, 1.18], [8.72, -8.19, 0.99], [7.36, -5.86, 1.05], [6.02, -3.53, 1.02], [4.68, -1.18, 1.01], [11.43, -8.19, 1.02], [10.07, -5.83, 1.04], [8.72, -3.47, 1.01], [7.36, -1.13, 0.95], [4.65, -8.97, 3.27], [3.32, -6.61, 3.26], [1.91, -4.29, 3.22], [0.59, -1.92, 3.25], [7.38, -8.97, 3.17], [6.01, -6.62, 3.2], [4.68, -4.29, 3.19], [3.32, -1.91, 3.2], [10.07, -8.97, 3.15], [8.72, -6.62, 3.18], [7.37, -4.27, 3.18], [6.03, -1.93, 3.17], [12.75, -8.96, 3.24], [11.38, -6.64, 3.2], [10.04, -4.29, 3.18], [8.71, -1.93, 3.16], [3.28, -8.18, 5.4], [1.94, -5.86, 5.37], [11.39, -3.48, 5.38], [10.07, -1.13, 5.38], [5.97, -8.17, 5.33], [4.62, -5.77, 5.37], [3.28, -3.5, 5.18], [2.0, -1.18, 5.4], [8.73, -8.17, 5.28], [7.36, -5.83, 5.3], [5.97, -3.48, 5.31], [4.65, -1.17, 5.32], [11.4, -8.16, 5.37], [10.07, -5.82, 5.36], [8.73, -3.46, 5.33], [7.42, -1.12, 5.29], [4.62, -8.96, 7.54], [3.3, -6.6, 7.55], [0.62, -1.9, 7.54], [7.32, -8.89, 7.32], [5.95, -6.58, 7.38], [3.97, -3.05, 7.45], [10.04, -8.96, 7.54], [8.72, -6.63, 7.43], [7.39, -4.27, 7.36], [6.15, -1.84, 7.34], [12.74, -8.94, 7.61], [11.37, -6.64, 7.57], [9.99, -4.28, 7.52], [8.71, -1.92, 7.54], [3.24, -8.07, 9.71], [1.97, -5.74, 9.63], [11.42, -3.46, 9.57], [10.07, -1.24, 9.68], [6.01, -8.13, 9.49], [4.7, -5.82, 9.81], [3.24, -3.42, 9.93], [1.88, -1.02, 9.89], [8.56, -8.18, 9.49], [7.29, -5.82, 9.35], [5.82, -3.58, 9.17], [4.43, -1.19, 9.14], [11.34, -8.35, 9.78], [9.98, -5.92, 9.75], [8.53, -3.53, 9.73], [7.02, -1.2, 9.7], [1.89, -4.29, 7.54]]}, "run_times": ["search for forms and paths on the learned potential PET-MAD, 26 runs (95 to 184 atoms): 2 to 2,807 s each on 8 vCPUs (AMD EPYC, Intel Xeon).", "search for forms and paths on the learned potential PET-MAD, 2 runs (183 to 185 atoms): 8,513 to 9,615 s each on 16 vCPUs (AMD EPYC, Intel Xeon).", "force constants on the learned potential PET-MAD, from which DFT's optimiser starts, 26 runs (183 to 184 atoms): 62 to 616 s each on 8 vCPUs (AMD EPYC, Intel Xeon).", "r²SCAN relaxations of forms, paths and saddles in the DFT code, 30 runs (183 to 184 atoms): 22 to 288 s each on one H100.", "r²SCAN single point, with a search for lower electronic states, in the DFT code, 14 runs (183 to 184 atoms): 50 to 76 s each on one H100.", "PBEsol stresses of the perfect crystal, for its lattice, in the DFT code (2 atoms): 13 s on 16 vCPUs (AMD EPYC).", "PBEsol single point, with a search for lower electronic states, in the DFT code, 4 runs (183 to 184 atoms): 31 to 37 s each on one H100.", "RPBE stresses of the perfect crystal, for its lattice, in the DFT code (2 atoms): 13 s on 16 vCPUs (AMD EPYC).", "RPBE single point, with a search for lower electronic states, in the DFT code, 4 runs (183 to 184 atoms): 32 to 54 s each on one H100.", "r²SCAN single point, with a search for lower electronic states, in the DFT code (184 atoms): 46 s on one H200.", "PBEsol single point, with a search for lower electronic states, in the DFT code (184 atoms): 31 s on one H200.", "RPBE single point, with a search for lower electronic states, in the DFT code (184 atoms): 31 s on one H200.", "r²SCAN relaxations of forms, paths and saddles in the DFT code, 19 runs (95 to 96 atoms): 252 to 1,654 s each on 8 vCPUs (AMD EPYC, Intel Xeon).", "r²SCAN single point, with a search for lower electronic states, in the DFT code, 10 runs (95 to 96 atoms): 584 to 4,119 s each on 8 vCPUs (AMD EPYC, Intel Xeon).", "PBEsol single point, with a search for lower electronic states, in the DFT code, 5 runs (95 to 96 atoms): 355 to 1,427 s each on 8 vCPUs (AMD EPYC, Intel Xeon).", "RPBE single point, with a search for lower electronic states, in the DFT code, 5 runs (95 to 96 atoms): 338 to 463 s each on 8 vCPUs (AMD EPYC)."]}